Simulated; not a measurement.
{"formula": "ScZrAl2", "space_group": "P4/mmm", "property": "altermagnetism and spin splitting", "method": {"name": "r²SCAN", "program": "dft", "known_error": "Its classing of a given order agreed with a second analysis for all 137 antiferromagnets in our tests, so it is as sure as the calculated order and structure."}, "caution": "The crystal's structure or ground state is in some doubt; see the notes after the results.", "values": {"is_altermagnet": false, "largest_spin_moment_within_a_sphere_μB": 0.27}, "structure": {"cell": {"a": 3.035, "c": 8.38}, "sites": [["Sc", "1a", 0, 0, 0], ["Zr", "1b", 0, 0, 0.5], ["Al", "2h", 0.5, 0.5, 0.2511]], "relaxed_in": "r²SCAN", "starting_structure": "a calculated one from the Alexandria database"}, "ground_state": {"method": "r²SCAN", "program": "dft", "energy_above_hull_meV_per_atom": 39, "magnetic_order": "antiferromagnetic", "kind_of_order_is_decided_in_this_method": false}, "notes_on_the_results": {"notes": ["In the calculated order, spins are parallel out to 6.79 Å, and opposed in all of the Sc–Sc pairs at 8.38 Å and in none at 8.58 Å. The real crystal's pattern can be another.", "It isn't an altermagnet, since a translation takes one spin's atoms to the other's, which makes the two spins' bands the same at every k-point. None of the orders that were searched is one.", "The remaining notes are on the crystal's structure and ground state.", "The magnetic order is undecided, since the lowest states are too close to rank with confidence. DFT often gives a metal weak moments that the real one lacks, so this one's may not be real."]}}